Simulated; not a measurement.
{"formula": "Ag7In", "space_group": "Fm-3m", "property": "shifts of the vibrations at Γ with pressure", "method": {"name": "harmonic modes at Γ, from force constants by perturbation theory in r²SCAN, in cells with 2% less and more volume, with the shape and atoms relaxed", "program": "The DFT code, with our own scripts for the modes and their slopes", "known_error": "In our only test on a metal, Sb, the slope was nearly twice the measured one, while in 14 insulators without moments, half of 62 measured slopes, all under 10 cm⁻¹ per GPa, were met within 0.4."}, "notes": ["A Grüneisen parameter is −d ln ν/d ln V, and a slope is that times the frequency over the bulk modulus, both at zero pressure and 0 K.", "In our tests, two codes' Grüneisen parameters differed by up to 0.15 for lines above 170 cm⁻¹, and mostly by up to 0.4 for those from 90 to 150, and none under 90 was compared. For a line near 90 cm⁻¹ that pressure softens fast, they were −5.9 and −4.4.", "The k-points can move a metal's low modes far: in our tests a denser mesh raised one by half in one metal, and made a large imaginary one real in another."], "caution": "Some of these results are doubtful; see the notes after them.", "values": {"highest_mode_slope_cm-1_per_GPa": 4.3, "highest_mode_gruneisen_parameter": 2.6, "least_gruneisen_parameter_of_modes_from_50_cm-1": 2.1, "modes": [{"frequency_cm-1": 66, "symmetry": "Eu", "allowed_in": "neither Raman nor infrared", "gruneisen_parameter": 2.2, "slope_cm-1_per_GPa": 1.5, "kinetic_energy_and_motion": "Ag 100%"}, {"frequency_cm-1": 67, "symmetry": "T1u", "allowed_in": "infrared", "gruneisen_parameter": 2.1, "slope_cm-1_per_GPa": 1.4, "kinetic_energy_and_motion": "Ag 67%, In 33%"}, {"frequency_cm-1": 69, "symmetry": "T2u", "allowed_in": "neither Raman nor infrared", "gruneisen_parameter": 2.1, "slope_cm-1_per_GPa": 1.4, "kinetic_energy_and_motion": "Ag 100%"}, {"frequency_cm-1": 101, "symmetry": "T2u", "allowed_in": "neither Raman nor infrared", "gruneisen_parameter": 2.7, "slope_cm-1_per_GPa": 2.7, "kinetic_energy_and_motion": "Ag 100%"}, {"frequency_cm-1": 103, "symmetry": "T1u", "allowed_in": "infrared", "gruneisen_parameter": 2.6, "slope_cm-1_per_GPa": 2.7, "kinetic_energy_and_motion": "Ag 78%, In 22%"}, {"frequency_cm-1": 154, "symmetry": "T1u", "allowed_in": "infrared", "gruneisen_parameter": 2.9, "slope_cm-1_per_GPa": 4.4, "kinetic_energy_and_motion": "Ag 99%"}, {"frequency_cm-1": 156, "symmetry": "A2u", "allowed_in": "neither Raman nor infrared", "gruneisen_parameter": 2.9, "slope_cm-1_per_GPa": 4.6, "kinetic_energy_and_motion": "Ag 100%"}, {"frequency_cm-1": 165, "symmetry": "T1u", "allowed_in": "infrared", "gruneisen_parameter": 2.6, "slope_cm-1_per_GPa": 4.3, "kinetic_energy_and_motion": "Ag 69%, In 31%"}], "bulk_modulus_GPa": 100}, "structure": {"cell": {"a": 8.285}, "sites": [["Ag", "4a", 0, 0, 0], ["Ag", "24d", 0, 0.25, 0.25], ["In", "4b", 0.5, 0.5, 0.5]], "relaxed_in": "r²SCAN", "starting_structure": "a calculated one from the Alexandria database"}, "ground_state": {"method": "r²SCAN", "program": "dft", "energy_above_hull_meV_per_atom": 0, "magnetic_order": "none"}, "notes_on_the_results": {"notes": ["If it's really a metal, free electrons largely hide the infrared lines.", "A separate calculation of its harmonic spectrum, by frozen waves, found no imaginary mode at its own wavevectors."]}, "run_times": {"this_property": ["r²SCAN relaxation in a fixed cell, 2 runs (8 atoms, 9×9×9 k-mesh, 1 step): 8 to 9 s each on 16 vCPUs (AMD EPYC).", "r²SCAN relaxation in a fixed cell (8 atoms, 9×9×9 k-mesh, 1 step): 21 s on 4 vCPUs (Intel Xeon).", "r²SCAN DFPT Γ-point phonons with their ground state, 3 runs (8 atoms, 9×9×9 k-mesh): 10 to 15 min each on 16 vCPUs (Intel Xeon), summing to 40 min.", "Together these used 11 vCPU-hours."]}}